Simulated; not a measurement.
{"formula": "Cs4US4", "space_group": "I-42m", "property": "relaxed structure and formation energy", "method": {"name": "r²SCAN+rVV10", "program": "dft", "known_error": "On compounds of Pa to Cm in our tests, with or without rVV10, it missed over 50 measured formation enthalpies by 0.07 to 0.08 eV per atom and 147 volumes by 2.2% on average. Its competing phases and elements may have used any of our builds. Put on one zero, their energies agreed within 0.13 meV per atom in nine of ten, but about one magnetic run in fifty ended in another state."}, "notes": ["A learned potential took the relaxation's first steps, and DFT finished it. No distortion of lower symmetry was looked for, except any that an order of spins or orbitals brings, so the crystal may be unstable against one.", "The values with spin–orbit coupling rest on a further run, with no atom moved and the spins started along c. All the others leave it out. With Pa to Cm we haven't tested the coupling's effect on the formation energy against measurement, and it can differ much between functionals and between programs.", "The hull is built from a list of measured and predicted phases of these elements, in the same method. Most of those were relaxed by a learned potential and then loosely by DFT, which in a few left the potential's cell as it was.", "In our tests the cohesive energies of Th to Cm missed by up to 1 eV per atom.", "The formation energy is relative to bcc Cs, α-U and orthorhombic S₈.", "Our list of phases has no other structure of this formula, so none was compared.", "A partly filled 5f shell has several states in r²SCAN, and a calculation can end in one that is up to 0.1 eV per atom above the lowest, with another gap and another ranking of the magnetic orders.", "The moments on uranium are the spins alone, without the orbital moment, which opposes the spin and is usually as large or larger. The real moments on uranium, and their order, may be quite different, or they may vanish.", "Uranium has no stable isotope, so this crystal is radioactive.", "With spin–orbit coupling a gap in r²SCAN+rVV10 is usually too narrow, so it needn't be nearer the real one than the gap without.", "r²SCAN+rVV10 can choose the wrong magnetic order, or give one to a crystal that really has none."], "caution": "Some of these results are doubtful; see the notes after them.", "values": {"formation_energy_eV_per_atom": -1.473, "energy_above_hull_meV_per_atom": 73, "cohesive_energy_eV_per_atom": 3.85, "band_gap_eV": 0.92, "gap_is_direct": false, "least_direct_gap_eV": 0.94, "density_g_per_cm3": 4.19, "volume_Å3_per_atom": 39.57, "magnetic_order": "ferromagnetic", "kind_of_order_is_decided_in_this_method": false, "net_moment_μB_per_formula_unit": 2.0, "formation_energy_with_spin_orbit_eV_per_atom": -1.477, "band_gap_with_spin_orbit_eV": 0.78, "dimensions_of_bonding": 3, "is_polar": false, "nearest_neighbours_Å": {"U–S": 2.56, "Cs–S": 3.48}, "neighbours": {"Cs": "6 S at 3.48 to 3.74 Å and 1 U at 3.70 Å [CsS₆ octahedron, angles 67 to 112°]", "U": "4 S at 2.56 Å [US₄ tetrahedron]", "S": "1 U at 2.56 Å and 6 Cs at 3.48 to 3.74 Å"}, "shortest_distances_of_other_pairs_Å": {"Cs–Cs": 3.89}, "lowest_mixture_of_other_formulas": [{"formula": "Cs2US3", "space_group": "C2/m", "share_of_atoms": 0.667, "formation_energy_eV_per_atom": -1.681, "structure_is_by_analogy": true}, {"formula": "Cs2S", "space_group": "Pnma", "share_of_atoms": 0.333, "formation_energy_eV_per_atom": -1.279, "structure_is_from": "the Materials Project"}], "energy_above_that_mixture_meV_per_atom": 73}, "structure": {"cell": {"a": 7.108, "c": 14.096}, "sites": [["Cs", "8i", 0.1933, 0.1933, 0.355], ["U", "2a", 0, 0, 0], ["S", "8i", 0.2045, 0.2045, 0.1085]], "relaxed_in": "r²SCAN+rVV10", "before_relaxation": {"source": "a calculated one from the Alexandria database", "space_group": "I-42m", "cell": {"a": 7.288, "c": 14.231}, "sites": [["Cs", "8i", 0.1947, 0.1947, 0.3554], ["U", "2a", 0, 0, 0], ["S", "8i", 0.2007, 0.2007, 0.1068]]}}, "notes_on_the_results": {"notes": ["The magnetic order is undecided, since the lowest states are too close to rank with confidence.", "The band gap is indirect, from the zone-boundary point k = (0, 0, 1) to the zone-boundary point k = (0.5, 0.5, 0). Both edges of the gap belong to the majority spin. The least direct gap within one spin lies at the zone-boundary point k = (0.5, 0, 0.5). r²SCAN puts the filled 5f levels of uranium too high and the empty ones too low, so the real gap may be much wider than r²SCAN's. Here k is in the reciprocal axes of the conventional cell."]}, "run_times": {"relaxation_and_ground_state": ["The learned potential PET-OMat, first guess at the structure, which DFT may not use (9 atoms): 11 s on 4 vCPUs (AMD EPYC).", "r²SCAN+rVV10 single point, 5 runs (9 atoms, spin-polarised): from 39 s (32 k-points, light settings) to 80 s (32 k-points) on 4 vCPUs (Intel Xeon), summing to 4.5 min.", "r²SCAN+rVV10 single point, 2 runs (18 atoms, 64 k-points, spin-polarised, light settings): 27 to 45 s each on 16 vCPUs (Intel Xeon).", "r²SCAN+rVV10 relaxation, 5 runs (spin-polarised): from 62 s (9 atoms, 245 k-points, 2 steps) to 4.9 min (18 atoms, 60 k-points, 4 steps) on 16 vCPUs (Intel Xeon), summing to 14 min.", "r²SCAN+rVV10 single point, 6 runs (light settings): from 13 s (9 atoms, 5×5×5 k-mesh) to 49 s (18 atoms, 16 k-points, spin-polarised) on 4 vCPUs (Intel Xeon), summing to 3.1 min.", "r²SCAN+rVV10 single point, 3 runs (spin-polarised): from 21 s (9 atoms, 128 k-points) to 27 s (18 atoms, 64 k-points, light settings) on 16 vCPUs (Intel Xeon), summing to 74 s.", "r²SCAN+rVV10 single point with band energies, 2 runs (9 atoms, 128 k-points, spin-polarised): 27 s (bands at 88 k-points) and 34 s (bands at 51 k-points) on 16 vCPUs (Intel Xeon).", "r²SCAN+rVV10 single point with band energies (9 atoms, 32 k-points, bands at 13 k-points, spin-polarised): 44 s on 4 vCPUs (Intel Xeon).", "r²SCAN+rVV10+SOC single point with band energies, 2 runs (9 atoms, 32 k-points): 26 s (bands at 13 k-points) and 40 s (with a search for the band edges over many further k-points) on 16 vCPUs (Intel Xeon).", "Together these used 5.6 vCPU-hours."]}}